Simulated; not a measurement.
{"reaction": "Pt(acac)2 + H2O → Pt(OH)(acac) + Hacac", "what": "Exchange of acac in bis(acetylacetonato)platinum with H2O, in the gas", "ligands": {"acac": "acetylacetonato", "OH": "hydroxo"}, "about": "Each species is calculated as one uncharged molecule in vacuum, in its lowest form found, whatever its form in a real solid, liquid or vapour. Molecules are chosen to fill series, and some have never been made.", "series": ["Exchange of acac in M(acac)2 with H2O, in the gas", "Exchange of X in PtX2 with H2O, in the gas", "Exchange of acac in Pt(acac)2 with a co-reactant, in the gas"], "method": {"program": "The DFT code, in Gaussian basis sets, with all electrons and scalar relativity (X2C).", "structures": "Shapes, conformers and spins were searched with the learned potential OrbMol-v2. The lowest few of each spin were then relaxed in PBE0-D3(BJ), which also gave the harmonic vibrations. That used x2c-TZVPPall on C and H, and the energies' basis on other atoms.", "energies": "Single points on those structures, each with a search for lower electronic states, in x2c-TZVPPall (quadruple zeta from K on) with added diffuse functions, and with no counterpoise correction. Open shells are unrestricted, and so is a singlet where that lowers it. Each species has the spin that is lowest in ωB97M-V, which is the main method. ωB97M(2) is a double hybrid. Its second-order term can fail badly for a partly filled d shell, above all in the first row.", "CCSD(T)": "On restricted Hartree–Fock orbitals, in x2c-TZVPPall, plus MP2's change on going to x2c-QZVPPall with added diffuse functions. Hf to Hg instead have cc-pwCVTZ-PP and cc-pwCVQZ-PP, with core potentials. The valence is correlated, with any shells just under it, and the rest is frozen. It isn't extrapolated to a complete basis.", "thermal_terms": "An ideal gas at 1 bar, of rigid rotors with PBE0-D3(BJ)'s unscaled harmonic vibrations. The entropy of modes under about 100 cm⁻¹ is damped by Grimme's formula. Only one conformer counts, so entropies and free energies of floppy molecules are rough. All the methods share these terms, and the spin–orbit shift.", "charges_and_bond_orders": "Intrinsic charges and spin populations come from the DFT code's own form of intrinsic atomic orbitals, and bond orders are Wiberg–Mayer indices in similar orbitals.", "spin_orbit_coupling": "Its shift is that of self-consistent two-component PBE0, in a triple-zeta basis with spin–orbit core potentials on heavy atoms. A light degenerate radical has its first-order lowering instead, and a free F, Cl or Br atom has its hydride's shift plus that lowering (an atom's from the DFT code's built-in PBE atom)."}, "check_against_measurements": "This reaction counts as unchecked, as the check had too few cases like it. On 30 measured exchange enthalpies (nearly all the mean, per ligand, of replacing all of a centre's halides, methyls or hydrides with HF or water), ωB97M-V is off by a mean of 5 kJ/mol (11%), and passes the marks that were set beforehand.", "check_of_the_search": "Of 139 random reactions that were searched again, with 2.5 times the effort and other random starts, 0 of 263 species and 2 of 32 saddles came out over 4 kJ/mol lower. The largest fall in a barrier was 41 kJ/mol (13%). The reaction enthalpies moved by a mean of 0.1 kJ/mol (0.04%). That leaves out 1 whose repeat hadn't ended.", "products_less_reactants": {"enthalpy_at_298_K_kJ_per_mol": {"ωB97M-V": 203.1, "PBE0-D3(BJ)": 199.6, "r²SCAN-D4": 199.3, "ωB97M(2)": 213.9, "CCSD(T)": 213.7}, "agreement": "The 5 values agree on its sign. They span 15 kJ/mol, or 7% of ωB97M-V's.", "its_parts_kJ_per_mol": {"ωB97M-V electronic energy": 211.4, "spin–orbit shift": -6.9, "PBE0-D3(BJ) zero-point energy": 2.2, "heating to 298 K": -3.6}, "PBE0-D3(BJ)_entropy_at_298_K_J_per_mol_K": 81, "ωB97M-V_Gibbs_energy_at_1_bar_kJ_per_mol": {"298 K": 179, "500 K": 162, "700 K": 145}, "D3(BJ)_dispersion's_part_of_PBE0's_value_kJ_per_mol": 9.8}, "barrier": {"path": "One step, in the reactant's spin, in which one molecule of the co-reactant binds to the centre, and passes a hydrogen to the leaving ligand's donor atom. No other mechanism was searched, and one may be faster. Any complex of the two reactants isn't calculated here. Where a Lewis acid meets a base such as NH3 or H2O, the barrier from their complex can be higher by 100 kJ/mol or more.", "no_result": "In 32 tries the learned potential OrbMol-v2 found no saddle point that joins these reactants and products. That doesn't show that there is none."}, "species": [{"species": "Pt(acac)2", "name": "bis(acetylacetonato)platinum", "formula": "C10H14O4Pt", "spin": "singlet", "spins_tried": ["singlet", "triplet"], "starts_relaxed": {"by the learned potential": 38, "by DFT, until clearly higher": 2}, "in_PBE0-D3(BJ)": {"bonds_to_the_centre": [{"ligand": "acac", "count": 2, "binds": "by 2 of its 2 possible donor atoms", "distances_Å": {"Pt–O": [1.976, 1.976]}, "sum_of_those_bonds'_orders": 0.88, "ligand's_intrinsic_charge_e": -0.42}], "angles_degrees": {"O–Pt–O": [85, 95, 180]}, "centre's_charge_e": {"intrinsic": 0.84, "Bader": 1.01}, "dipole_moment_D": 0.0, "highest_filled_level_eV": -5.95, "orbital_gap_eV": 4.65, "zero_point_energy_kJ_per_mol": 598.5, "entropy_at_298_K_J_per_mol_K": 539, "strongest_harmonic_infrared_bands_[cm⁻¹,km/mol]": [[1452, 274], [1473, 132], [1506, 170], [1577, 705], [1628, 878]], "atoms_Å": "Pt 0.000 0.000 0.000; C -0.214 0.024 4.223; C -0.473 -0.385 2.806; O 0.149 0.310 1.945; C -1.340 -1.446 2.542; C -1.684 -1.940 1.283; C -2.637 -3.090 1.175; O -1.265 -1.509 0.165; H -0.735 -0.611 4.935; H -0.530 1.060 4.361; H 0.859 -0.014 4.418; H -1.788 -1.933 3.396; H -2.153 -3.910 0.641; H -2.971 -3.440 2.149; H -3.502 -2.786 0.583; C 2.635 3.092 -1.175; C 1.687 1.937 -1.282; O 1.265 1.509 -0.165; C 1.348 1.439 -2.541; C 0.480 0.378 -2.805; C 0.225 -0.034 -4.221; O -0.148 -0.313 -1.945; H 3.001 3.415 -2.147; H 3.478 2.808 -0.544; H 2.130 3.926 -0.683; H 1.802 1.921 -3.394; H -0.844 0.039 -4.430; H 0.508 -1.080 -4.348; H 0.775 0.578 -4.932"}}, {"species": "H2O", "name": "water", "formula": "H2O", "smiles": "O", "spin": "singlet"}, {"species": "Pt(OH)(acac)", "name": "(acetylacetonato)(hydroxo)platinum", "formula": "C5H8O3Pt", "spin": "singlet", "spins_tried": ["singlet", "triplet"], "starts_relaxed": {"by the learned potential": 66, "by DFT, until clearly higher": 3}, "in_PBE0-D3(BJ)": {"bonds_to_the_centre": [{"ligand": "OH", "count": 1, "distances_Å": {"Pt–O": 1.9}, "bond_order": 0.77, "relaxed_force_constant_N_per_m": 325, "ligand's_intrinsic_charge_e": -0.47}, {"ligand": "acac", "count": 1, "binds": "by 2 of its 2 possible donor atoms", "distances_Å": {"Pt–O": [1.94, 1.997]}, "sum_of_those_bonds'_orders": 1.01, "ligand's_intrinsic_charge_e": -0.33}], "angles_degrees": {"O–Pt–O": [90, 113, 157]}, "centre's_charge_e": {"intrinsic": 0.8, "Bader": 0.89}, "dipole_moment_D": 4.93, "highest_filled_level_eV": -6.39, "orbital_gap_eV": 3.99, "zero_point_energy_kJ_per_mol": 334.5, "entropy_at_298_K_J_per_mol_K": 441, "strongest_harmonic_infrared_bands_[cm⁻¹,km/mol]": [[645, 144], [904, 103], [1447, 136], [1575, 393], [1639, 289]], "atoms_Å": "Pt 0.000 0.000 0.000; O -0.376 -0.017 1.862; H -1.086 -0.628 2.078; C 1.708 -0.469 -3.896; C 0.772 0.022 -2.838; O 1.003 -0.415 -1.676; C -0.262 0.903 -3.169; C -1.164 1.406 -2.250; C -2.241 2.353 -2.678; O -1.200 1.153 -0.997; H 1.457 -0.077 -4.879; H 2.727 -0.177 -3.638; H 1.681 -1.560 -3.922; H -0.363 1.211 -4.199; H -3.215 1.934 -2.421; H -2.200 2.549 -3.747; H -2.136 3.291 -2.131"}}, {"species": "Hacac", "name": "acetylacetone (enol)", "formula": "C5H8O2", "smiles": "CC(=O)/C=C(/C)O", "spin": "singlet"}], "run_times": ["search over shapes, conformers and spins, with the learned potential OrbMol-v2, 4 runs (3 to 29 atoms): 13 to 203 s each on 4 vCPUs (AMD EPYC).", "PBE0-D3(BJ) relaxations and vibrations, in the DFT code (29 atoms): 356 s on 16 vCPUs (AMD EPYC).", "single points in four functionals, with PBE0's charges and bond orders, in the DFT code (29 atoms): 172 s on 16 vCPUs (AMD EPYC).", "PBE0-D3(BJ) relaxations and vibrations, in the DFT code, 2 runs (3 to 15 atoms): 7 to 47 s each on 4 vCPUs (AMD EPYC).", "single points in four functionals, with PBE0's charges and bond orders, in the DFT code, 2 runs (3 to 15 atoms): 13 to 66 s each on 4 vCPUs (AMD EPYC).", "PBE0-D3(BJ) relaxations and vibrations, in the DFT code (17 atoms): 516 s on 8 vCPUs (AMD EPYC).", "single points in four functionals, with PBE0's charges and bond orders, in the DFT code (17 atoms): 484 s on 8 vCPUs (AMD EPYC).", "PBE0 single points without and with spin–orbit coupling, in the DFT code (29 atoms): 17 s on 16 vCPUs (AMD EPYC).", "CCSD(T) in a triple-zeta basis, and MP2 in a quadruple-zeta one, in the DFT code (29 atoms): 78 s on one H200.", "PBE0 single points without and with spin–orbit coupling, in the DFT code, 2 runs (3 to 15 atoms): 3 to 7 s each on 4 vCPUs (AMD EPYC).", "CCSD(T) in a triple-zeta basis, and MP2 in a quadruple-zeta one, in the DFT code (3 atoms): 3 s on 4 vCPUs (AMD EPYC).", "PBE0 single points without and with spin–orbit coupling, in the DFT code (17 atoms): 24 s on 8 vCPUs (AMD EPYC).", "CCSD(T) in a triple-zeta basis, and MP2 in a quadruple-zeta one, in the DFT code (17 atoms): 517 s on 32 vCPUs (AMD EPYC).", "CCSD(T) in a triple-zeta basis, and MP2 in a quadruple-zeta one, in the DFT code (15 atoms): 54 s on 16 vCPUs (AMD EPYC).", "search for the saddle point, with the learned potential OrbMol-v2 (32 atoms): 1,158 s on 4 vCPUs (AMD EPYC)."]}